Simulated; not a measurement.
{"formula": "Cs3Tb2DyS6", "space_group": "C2/m", "property": "point defect", "of": {"defect": "Mg on Dy's site"}, "method": {"name": "HSE06 supercell at one k-point, with the atoms held where r²SCAN+rVV10 left them after a search in PBEsol, and corrected for its size", "program": "VASP 6.6.1, with our DFT code for the band gap and the permittivities, and pydefect 0.10.1 for the correction", "known_error": "Only two deep acceptors' levels were checked, which were 0.06 and 0.13 eV deeper than measured; it binds localised holes less deeply than our study in r²SCAN, by up to 2 eV in the widest gaps."}, "notes": ["Charges from +3 to −1 were calculated, in a supercell of 48 atoms whose images lie 11.7 Å apart. There, at one mean-value k-point, away from Γ, VASP relaxed 14 defect structures with PBEsol, and then, with r²SCAN+rVV10, the best at each charge that the defect held. A relaxation stops, often at its first step in the second functional, once it is predicted to gain under 4 meV more in the first or 8 meV in the second, and that gain is counted. One that runs out of steps may have up to 50 meV left. The size correction (after Kumagai and Oba) uses a static permittivity of 8.8 to 13.4 by axis.", "This Mg has no valence electron left to give once the defect's charge is −1, so at +1 the further holes are on the host's atoms. Only the nearest neighbours are listed, so longer bonds may be left out.", "The remaining notes are on the crystal's structure and ground state.", "Tb and Dy are calculated as trivalent, with their 4f electrons held in the core, so those moments and levels are left out. Their PAW files are pslibrary's, regenerated with an added f projector that was set by agreement with VASP.", "The gap in r²SCAN+rVV10 is usually too narrow, but the 4f levels that are left out, above all Pr's and Tb's, can really lie inside a wide gap, and make the real one narrower still."], "caution": "Some of these results are doubtful; see the notes after them.", "values": {"host_band_gap_eV": 2.99, "stable_charges": [1, -1], "further_charges_may_be_stable": true, "transition_levels": [{"charges": "+1/-1", "above_valence_band_eV": 0.73, "below_conduction_band_eV": 2.26}]}, "structure": {"cell": {"a": 7.043, "b": 12.2, "c": 8.36, "beta": 106.31}, "sites": [["Cs", "2a", 0, 0, 0], ["Cs", "4g", 0, 0.3331, 0], ["Tb", "4h", 0, 0.1666, 0.5], ["Dy", "2d", 0, 0.5, 0.5], ["S", "4i", 0.2291, 0, 0.6835], ["S", "8j", 0.2271, 0.334, 0.6833]], "relaxed_in": "r²SCAN+rVV10", "starting_structure": "a calculated one from the Alexandria database"}, "ground_state": {"method": "r²SCAN+rVV10", "program": "our DFT code", "energy_above_hull_meV_per_atom": 3, "magnetic_order_without_4f_moments": "none"}, "notes_on_the_results": {"notes": ["VASP then ran HSE06 on four of the defect's structures and on the perfect cell, with the atoms held. Those are the states that were stable in r²SCAN or might become so, and the hybrid hasn't tested any other charge. The valence-band top is the perfect cell's highest level, moved by r²SCAN's step from its k-point to the true top, and the gap of 3.0 eV is HSE06's by our DFT code. The 4f electrons of Tb and Dy are held in the core, so any band edge, level or trapping that they would bring is left out.", "A charge of +2 isn't counted, since in r²SCAN the last carrier at +2 lies on the host, and is repelled by the defect.", "As the Fermi level rises through the gap, the defect's charge seems to go from +2 to +1, then −1. (+2/+1) isn't settled, and came out 0.08 eV above the valence-band top and 2.92 eV below the conduction-band bottom. (+1/−1) lies 0.73 eV above the valence-band top and 2.26 eV below the conduction-band bottom. It takes more than one electron at once (negative U), and there the charge 0 lies 0.38 eV higher.", "Counting from the valence-band top, the study from r²SCAN+rVV10's energies, in the same gap, has (+2/+1) at 0.05 eV; (+1/0) at 0.51 eV; (0/−1) at 0.64 eV. That study's energy at a charge of 0 isn't plain r²SCAN's, whose self-interaction tends to spread a carrier. The trapped hole's energy is taken from its orbital, as calculated in the same structure without that carrier. Not all of that study's levels are settled.", "At a charge of −1, it has 6 S at 2.73 to 2.77 Å, where Dy had 6 S at 2.76 Å. At a charge of +1, it has 6 S at 2.48 to 2.83 Å, where Dy had 6 S at 2.76 Å, and lies 0.5 Å off the site, and 2 S atoms have moved 0.8 Å towards the defect's site, and two S have formed a bond of 2.14 Å. At a charge of +2, with one unpaired electron and 83% of the atoms' spin on two S, it has 4 S at 2.39 to 2.45 Å, where Dy had 6 S at 2.76 Å (of which 2 S are now 3.40 to 3.46 Å away), and lies 0.9 Å off the site, and one S atom has moved 1.8 Å towards the defect's site, and two S have formed a bond of 2.06 Å.", "With self-interaction taken out, the study in r²SCAN traps a hole 0.64 eV from the valence-band top, at a charge of 0. Methods can differ by half an eV or more on such a carrier, even on one structure.", "That near the valence-band top, and at so high a charge, (+2/+1) may not lie in the gap at all, given the error of the correction for the cell's size.", "HSE06 often makes so wide a gap too narrow, by a few tenths of an eV or, in the widest, by over 2 eV, so levels may lie further from one edge or both than is given, and one just inside the true gap may be missed."]}, "run_times": {"this_property": ["Our DFT code, r²SCAN single point, 2 runs (12 atoms): 14 s (30 k-points) and 31 s (108 k-points) on 4 vCPUs (Intel Xeon).", "Our DFT code, r²SCAN single point with band energies, 2 runs (12 atoms, 30 k-points): 10 s (bands at 51 k-points) and 17 s (bands at 77 k-points) on 16 vCPUs (Intel Xeon).", "Our DFT code, r²SCAN single point with band energies, 2 runs (12 atoms): 23 s (4×4×4 k-mesh, bands at 4 k-points) and 28 s (30 k-points, bands at 36 k-points) on 4 vCPUs (Intel Xeon).", "Our DFT code, HSE06 single point with band energies (12 atoms, 30 k-points, bands at 3 k-points): 3.1 min on 16 vCPUs (Intel Xeon).", "Our DFT code, r²SCAN DFPT Γ-point phonons, permittivity and Born charges with their ground state (12 atoms, 48 k-points, 4×4×4 k-mesh for the field's response in a reduced basis, 288-point k-mesh for the sum of the electric susceptibility): 9.8 min on 16 vCPUs (Intel Xeon).", "pydefect, finite-size charge corrections, 22 runs: 1 to 2 s each on 4 vCPUs (AMD EPYC), summing to 29 s.", "Its runs, timed or not, include those on the perfect crystal, and the semilocal search for the defect's structures."]}}